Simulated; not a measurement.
{"formula": "ZnPtO3", "space_group": "R-3", "property": "elastic stiffness", "method": {"name": "r²SCAN, from the stresses under strains of about 1% with the atoms relaxed, at 0 K", "program": "dft", "known_error": "In our tests of r²SCAN on semiconductors and insulators without moments, the bulk modulus was typically 6% from the measured one (167 crystals), and the shear modulus 4%, mostly too high (57)."}, "notes": ["The constants are the independent ones, in Voigt's notation, with x along a and y in the plane of a and b.", "The first three moduli are a polycrystal's, as Hill's means of Reuss's and Voigt's bounds, and they give the sound speeds and the Debye temperature. The hydrostatic bulk modulus is a single crystal's, in the limit of zero pressure. The minimum conductivity is Cahill's estimate of what vibrations alone would carry in the same solid fully disordered, at high temperature, and isn't the crystal's.", "An elastically stable crystal can still have unstable vibrations.", "The values leave out spin–orbit coupling.", "The remaining notes are on the crystal's structure and ground state.", "The gap of an oxide of Zn, Cd, In or tetravalent Sn in r²SCAN is often half the real one."], "caution": "Some of these results are doubtful; see the notes after them.", "structure": {"cell": {"a": 5.228, "c": 13.752}, "sites": [["Zn", "6c", 0, 0, 0.1297], ["Pt", "6c", 0, 0, 0.3409], ["O", "18f", 0.0128, 0.3125, 0.2524]], "relaxed_in": "r²SCAN", "starting_structure": "a calculated one from the Alexandria database"}, "values": {"bulk_modulus_GPa": 182, "shear_modulus_GPa": 41.4, "young_modulus_GPa": 116, "poisson_ratio": 0.39, "elastically_stable": true, "elastic_constants_GPa": {"C11": 317, "C12": 157, "C13": 137, "C33": 200, "C44": 29.9, "C14": 13.3, "C15": -28.6}, "density_g_per_cm3": 9.44, "hydrostatic_bulk_modulus_GPa": 176, "bulk_modulus_bounds_GPa": [176, 189], "shear_modulus_bounds_GPa": [28.2, 54.6], "universal_anisotropy_index": 4.8, "bulk_over_shear_modulus": 4.4, "young_moduli_along_x_y_z_GPa": [140, 140, 121], "linear_compressibilities_along_x_y_z_per_TPa": [1.1, 1.1, 3.48], "longitudinal_sound_speed_km_per_s": 5.02, "transverse_sound_speed_km_per_s": 2.09, "mean_sound_speed_km_per_s": 2.37, "debye_temperature_K": 319, "minimum_lattice_thermal_conductivity_W_per_m_K": 1.0}, "ground_state": {"method": "r²SCAN", "program": "dft", "energy_above_hull_meV_per_atom": 40, "magnetic_order": "none"}, "notes_on_the_results": {"notes": ["The crystal is so anisotropic that its polycrystal's shear modulus, and what follows from that, is only a rough guide."]}, "run_times": {"this_property": ["r²SCAN relaxation in a fixed cell for the elastic constants, 5 runs (10 atoms, 6×6×6 k-mesh): from 6 s (2 steps) to 15 s (5 steps) on 16 vCPUs (AMD EPYC), summing to 58 s."]}}